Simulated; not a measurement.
{"formula": "Sc3HfIr2", "space_group": "Pmc2_1", "property": "plasma frequency and Fermi velocity", "method": {"name": "r²SCAN", "program": "The DFT code and BoltzTraP2 26.3.1", "known_error": "In our tests on 28 metals, its plasma frequencies missed the measured ones by 13% in the median and were mostly too high, most of all in the magnets Fe and FeSn, at 1.7 and 2.6 times the measured."}, "notes": ["BoltzTraP2 interpolated the bands from 2608 irreducible k-points. The sums over the Fermi surface are at 300 K, without spin–orbit coupling. The plasma frequency is Drude's, unscreened. All electrons are taken to have one mean free path λ, which isn't calculated. Correlations that make electrons heavier are left out."], "structure": {"cell": {"a": 4.368, "b": 8.248, "c": 6.596}, "sites": [["Sc", "2a", 0, 0.0869, 0], ["Sc", "2a", 0, 0.3248, 0.3668], ["Sc", "2b", 0.5, 0.1727, 0.6565], ["Hf", "2b", 0.5, 0.4194, 0.0199], ["Ir", "2a", 0, 0.3544, 0.7746], ["Ir", "2b", 0.5, 0.1581, 0.247]], "relaxed_in": "r²SCAN", "starting_structure": "a calculated one from the Alexandria database"}, "values": {"plasma_frequency_eV": 2.14, "rms_fermi_velocity_1e5_m_per_s": 1.93, "resistivity_times_mean_free_path_1e-16_ohm_m2": 22.4, "lowest_plasma_frequency_eV": 1.76, "highest_plasma_frequency_eV": 2.53, "resistivity_times_mean_free_path_along_best_axis_1e-16_ohm_m2": 16.3, "resistivity_times_mean_free_path_along_worst_axis_1e-16_ohm_m2": 31.1}, "ground_state": {"method": "r²SCAN", "program": "dft", "energy_above_hull_meV_per_atom": 51, "magnetic_order": "none"}, "notes_on_the_results": {"notes": ["The plasma frequency is 2.53 eV along a, 2.05 along b and 1.76 along c, with a root mean square of 2.14. On their own k-mesh, these sums have 0.93 states per eV and atom at the Fermi level.", "The resistivity times λ is 16.3 × 10⁻¹⁶ Ω m² along a, 24.7 along b and 31.1 along c, with a harmonic mean of 22.4."]}, "run_times": {"this_property": ["r²SCAN single point with band energies, 11 runs (12 atoms, 200 k-points): from 17 s (bands at 69 k-points) to 92 s (bands at 869 k-points) on 16 vCPUs, summing to 8.6 min.", "BoltzTraP2, band interpolation and Boltzmann transport, 5 runs (12 atoms, 9 bands): from 3 s (69 irreducible k-points) to 45 s (2,608 irreducible k-points) on 4 vCPUs (AMD EPYC), summing to 64 s.", "Together these used 2.4 vCPU-hours."]}}